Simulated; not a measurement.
{"formula": "Sr2PdTiO6", "space_group": "I4/m", "property": "Seebeck coefficient against doping and temperature", "of": {"carriers": "electrons"}, "method": {"name": "Boltzmann equation at a constant relaxation time, on HSE06's bands with spin–orbit coupling, as our own script fitted them to its levels and r²SCAN's", "program": "The DFT code and BoltzTraP2 26.3.1", "known_error": "In our tests on 16 doped crystals with gaps under 1 eV in r²SCAN, it missed 66 measured coefficients by 20 μV/K in the median, and nine in ten by under 70."}, "notes": ["BoltzTraP2 interpolated the bands from 485 k-points that symmetry leaves distinct, and misses further points near the edges by about 1 meV.", "Each mass is that of one parabolic band with as many electrons and the same conductivity or Seebeck coefficient.", "While one sign of carrier conducts, the coefficient depends on how the relaxation time changes with energy, and not on its length. The second set of values has scattering in proportion to the density of states, which in doped crystals missed measurements by more, nearly always falling short, and sometimes had the wrong sign.", "Doping only moves the Fermi level in the static crystal's bands, which is crude at 10²¹ per cm³. Phonon drag and polarons are left out, and whether the crystal can be so doped or so heated isn't calculated."], "caution": "Some of these results are doubtful; see the notes after them.", "values": {"net_doping_per_cm3": [1e+18, 1e+19, 1e+20, 1e+21], "seebeck_coefficient_microvolt_per_K": {"300 K": [-546, -349, -166, -53], "600 K": [-649, -451, -259, -95], "900 K": [-702, -504, -308, -126]}, "seebeck_coefficient_with_scattering_by_density_of_states_microvolt_per_K": {"300 K": [-496, -300, -114, -41], "600 K": [-584, -386, -196, -70], "900 K": [-644, -446, -252, -95]}, "seebeck_coefficient_by_axis_microvolt_per_K": {"a": {"300 K": [-539, -341, -155, -45], "600 K": [-631, -433, -241, -84], "900 K": [-684, -486, -291, -115]}, "c": {"300 K": [-840, -637, -394, -75], "600 K": [-774, -575, -365, -124], "900 K": [-775, -576, -373, -155]}}, "conductivity_over_relaxation_time_1e18_per_ohm_m_s": {"300 K": [0.073, 0.73, 7.1, 60], "600 K": [0.067, 0.67, 6.5, 58], "900 K": [0.062, 0.61, 6.1, 55]}, "conductivity_over_relaxation_time_by_axis_1e18_per_ohm_m_s": {"a": {"300 K": [0.11, 1.1, 10, 66], "600 K": [0.088, 0.88, 8.4, 63], "900 K": [0.075, 0.74, 7.2, 59]}, "c": {"300 K": [0.0053, 0.056, 1.0, 48], "600 K": [0.024, 0.25, 2.8, 48], "900 K": [0.036, 0.36, 3.8, 47]}}, "fermi_level_above_the_conduction_band_bottom_eV": {"300 K": [-0.1, -0.04, 0.04, 0.2], "600 K": [-0.26, -0.14, -0.01, 0.19], "900 K": [-0.44, -0.26, -0.08, 0.17]}, "conductivity_mass_in_electron_masses": {"300 K": [0.38, 0.39, 0.4, 0.47], "600 K": [0.42, 0.42, 0.43, 0.49], "900 K": [0.46, 0.46, 0.46, 0.51]}, "seebeck_mass_in_electron_masses": {"300 K": [1.5, 1.5, 1.5, 1.8], "600 K": [1.7, 1.7, 1.7, 1.7], "900 K": [1.7, 1.7, 1.7, 1.6]}, "highest_power_factor_over_relaxation_time_1e10_W_per_m_K2_s": {"300 K": 25, "600 K": 61, "900 K": 93}, "doping_at_that_power_factor_per_cm3": {"300 K": 4e+20, "600 K": 5e+20, "900 K": 6e+20}, "seebeck_coefficient_at_that_power_factor_microvolt_per_K": {"300 K": -95, "600 K": -146, "900 K": -164}, "with_a_coefficient_of_at_least_100_microvolt_per_K": {"highest_power_factor_over_relaxation_time_1e10_W_per_m_K2_s": {"300 K": 24}, "doping_at_that_power_factor_per_cm3": {"300 K": 4e+20}, "seebeck_coefficient_at_that_power_factor_microvolt_per_K": {"300 K": -100}}, "gap_of_these_bands_eV": 2.27}, "structure": {"cell": {"a": 5.511, "c": 7.886}, "sites": [["Sr", "4d", 0, 0.5, 0.25], ["Pd", "2a", 0, 0, 0], ["Ti", "2b", 0, 0, 0.5], ["O", "4e", 0, 0, 0.2524], ["O", "8h", 0.2202, 0.2856, 0]], "relaxed_in": "r²SCAN", "starting_structure": "a calculated one, made by putting other elements into a structure from the Materials Project or the Crystallography Open Database and relaxing it with the learned potential PET-OMat"}, "ground_state": {"method": "r²SCAN", "program": "dft", "energy_above_hull_meV_per_atom": 4, "magnetic_order": "none"}, "notes_on_the_results": {"notes": ["The bands are r²SCAN's, corrected by a fit to HSE06's own levels at 54 k-points. Near the edges the fit misses a point that is left out of it by about 4 meV, on average.", "The bands have a gap of 2.27 eV, against a gap of 1.00 eV in r²SCAN with spin–orbit coupling.", "Within 0.3 eV of their bottom, the conduction bands have minima at Γ (one valley) and at Γ (one valley, 0.15 eV higher).", "The values without an axis are for grains of all orientations side by side. It can conduct under 5% as well along c as it does at best, so the coefficient there is of little use.", "The highest power factor is sought among the dopings of 10¹⁷ to 10²¹ per cm³ that give the coefficient the carriers' own sign, and leave the Fermi level within 0.5 eV of the gap. At 300 K its coefficient is under 100 μV/K in size, so the carriers' own conduction of heat would leave a poor thermoelectric.", "The remaining notes are on the crystal's structure and ground state.", "In our tests on compounds of Rh, Ir, Pd, Pt or Au with oxygen or a halogen, so narrow a gap in r²SCAN was typically 45 to 65% narrower than HSE06's, which may itself be too wide."]}, "run_times": {"this_property": ["r²SCAN+SOC single point with band energies, 6 runs (10 atoms, 4×4×4 k-mesh): from 9 s (bands at 26 k-points) to 21 s (bands at 104 k-points) on 16 vCPUs (AMD EPYC), summing to 89 s.", "r²SCAN+SOC single point with band energies, 2 runs (10 atoms, 4×4×4 k-mesh): 14 s (bands at 6 k-points) and 14 s (bands at 8 k-points) on 4 vCPUs (AMD EPYC).", "Gaussian-process model of a hybrid's correction to the bands, 3 runs: 2 to 3 s each on 4 vCPUs, summing to 7 s.", "HSE06+SOC single point with band energies, 2 runs (10 atoms, 3×3×3 k-mesh, light settings): 47 s (bands at 20 k-points) and 58 s (bands at 28 k-points) on 16 vCPUs (AMD EPYC).", "BoltzTraP2, band interpolation and Boltzmann transport (10 atoms, 10 bands, 485 irreducible k-points): 8 s on 4 vCPUs (Intel Xeon).", "BoltzTraP2, band interpolation and search for valleys (10 atoms, 10 bands, 485 irreducible k-points): 4 s on 4 vCPUs (Intel Xeon).", "Together these used 55 vCPU-minutes."]}}